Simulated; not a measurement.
{"formula": "MgRhAs", "space_group": "P-62m", "property": "plasma frequency and Fermi velocity", "method": {"name": "r²SCAN", "program": "The DFT code and BoltzTraP2 26.3.1", "known_error": "In our tests on 28 metals, its plasma frequencies missed the measured ones by 13% in the median and were mostly too high, most of all in the magnets Fe and FeSn, at 1.7 and 2.6 times the measured."}, "notes": ["BoltzTraP2 interpolated the bands from 126 irreducible k-points. The sums over the Fermi surface are at 300 K, without spin–orbit coupling. The plasma frequency is Drude's, unscreened. All electrons are taken to have one mean free path λ, which isn't calculated. Correlations that make electrons heavier are left out."], "caution": "Some of these results are doubtful; see the notes after them.", "structure": {"cell": {"a": 6.568, "c": 3.849}, "sites": [["Mg", "3f", 0.4196, 0, 0], ["Rh", "3g", 0.7576, 0, 0.5], ["As", "1a", 0, 0, 0], ["As", "2d", "1/3", "2/3", 0.5]], "relaxed_in": "r²SCAN", "starting_structure": "a calculated one from the Alexandria database"}, "values": {"plasma_frequency_eV": 4.08, "rms_fermi_velocity_1e5_m_per_s": 5.76, "resistivity_times_mean_free_path_1e-16_ohm_m2": 20.0, "lowest_plasma_frequency_eV": 1.54, "highest_plasma_frequency_eV": 6.72, "resistivity_times_mean_free_path_along_best_axis_1e-16_ohm_m2": 7.85, "resistivity_times_mean_free_path_along_worst_axis_1e-16_ohm_m2": 87.1}, "ground_state": {"method": "r²SCAN", "program": "dft", "energy_above_hull_meV_per_atom": 59, "magnetic_order": "none"}, "notes_on_the_results": {"notes": ["The plasma frequency is 1.54 eV in the ab plane and 6.72 along c, with a root mean square of 4.08. On their own k-mesh, these sums have 0.31 states per eV and atom at the Fermi level.", "The resistivity times λ is 87.1 × 10⁻¹⁶ Ω m² in the ab plane and 7.85 along c, with a harmonic mean of 20.0.", "Its free electrons move almost only along one direction. Such a metal often opens a gap by a Peierls distortion, which needs a larger cell or less symmetry than the relaxation allows."]}, "run_times": {"this_property": ["r²SCAN single point with band energies, 2 runs (9 atoms, 360 k-points): 19 s (bands at 56 k-points) and 26 s (bands at 126 k-points) on 4 vCPUs (AMD EPYC).", "r²SCAN single point with band energies (9 atoms, 360 k-points, bands at 320 k-points): 21 s on 16 vCPUs (AMD EPYC).", "BoltzTraP2, band interpolation and Boltzmann transport, 2 runs (9 atoms, 6 bands): 4 s (56 irreducible k-points) and 4 s (126 irreducible k-points) on 4 vCPUs (Intel Xeon).", "Together these used 9.1 vCPU-minutes."]}}